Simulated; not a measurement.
{"material": "amorphous Sb₄₈Te₅₂", "family": "selector and phase-change alloys", "design": {"base": "Te", "second": "Sb", "second_percent": 48, "third": null, "third_percent": 0, "fourth": null, "fourth_percent": 0}, "nominal_atomic_percent": {"Sb": 48.0, "Te": 52.0}, "method": "One cell of this glass, which learned potentials quenched from the melt and DFT then relaxed. One cell's values scatter about the glass's. The melts were cooled under a load, which was chosen to bring six trial glasses near their measured densities. So fast a quench leaves more disorder than a real glass has, and the composition may really crystallise or unmix. VASP then calculated the cells in r²SCAN+rVV10 at one k-point, without spin. A cell counts as relaxed if no force is over 0.15 eV/Å. A learned potential proposes how the ions follow a strain or a field, and directions in which it slides are pinned. That can leave one cell's modulus a fifth too high. The moduli are Voigt's averages, an upper bound. Neighbours are counted within 0.4 Å of the sum of their covalent radii but not across four-membered rings, and their means are over the atoms. The mean bond length averages each kind of bond's median. The formation energy is from the elements' crystals and molecules, whose runs had their own cutoff and k-meshes, with no correction. The electrons' responses are plain r²SCAN's. The spectrum is of independent electrons on a finer mesh, with the empty bands raised by HSE06's shift. Tauc's line is fitted where α is 100,000 to 400,000 per cm. The index is at 1550 nm, from that spectrum alone. The index leaves out the defects' absorption, below the Tauc gap or under 0.25 eV in r²SCAN. A nearly gapless cell's index can be a fifth from the others'.", "check_against_measurements": {"summary": "Against measurements on chalcogenide films and glasses, this method's mean error, and its root-mean-square error in a change, were: density 3% low and 4% (32 cases, and 1 with no value); Young's modulus 14% low and 20% (32 cases); index 7% high and 11% (18 cases); dielectric constant κ 4% high and 24% (8 cases, and 2 with no value); Tauc gap 22% low and 29% (27 cases). Over amorphous materials of all sorts, they were 1% high and 2% for 50 bond lengths, and 1% high and 13% for 53 coordination numbers. Between like materials the Tauc gap did no better than predicting no change. There were too few cases to judge dielectric constant κ. No formation energy or thermal conductivity was compared.", "properties": {"density": {"bar": "met", "least_change_taken_as_resolved": "10%"}, "Young's modulus": {"bar": "missed, with an error in a change of 20%, against a bar of 13% and 44% for predicting no change", "least_change_taken_as_resolved": "22%"}, "refractive index": {"bar": "missed, with an error in a change of 11%, against a bar of 3.5% and 22% for predicting no change", "least_change_taken_as_resolved": "13%"}, "mean bond length": {"bar": "missed, with an error in a change of 2.7% among films, against a bar of 2% and 22% for predicting no change", "least_change_taken_as_resolved": "4%"}, "mean coordination number": {"bar": "missed, with an error in a change of 13% (15% among films), against a bar of 10% and 69% for predicting no change", "least_change_taken_as_resolved": "17%"}}, "failed": {"Tauc gap, between like materials": "an error in a change of 29%, against a bar of 9% and 24% for predicting no change"}}, "atoms_in_the_cell": {"Sb": 48, "Te": 52}, "density_g_per_cm3": 5.894, "youngs_modulus_gpa": 20.891, "mean_coordination": 2.82, "mean_bond_length_angstrom": 2.908, "formation_energy_ev_per_atom": 0.027, "refractive_index": 5.803, "tauc_gap_ev": 0.466, "bulk_modulus_gpa": 18.069, "shear_modulus_gpa": 7.99, "hse06_gap_between_levels_at_gamma_ev": 0.697, "failures": ["It gave no response to a field. The electrons didn't reach self-consistency."], "structure_from_the_learned_potential": {"cubic_cell_side_angstrom": 14.944, "positions_angstrom": {"Sb": [[12.581, 12.198, 6.003], [8.724, 12.462, 12.365], [7.886, 8.601, 2.524], [10.099, 9.312, 10.116], [11.164, 14.646, 7.045], [9.371, 7.494, 12.212], [14.816, 6.367, 5.289], [5.285, 1.688, 2.603], [6.382, 5.385, 10.072], [1.034, 10.254, 6.657], [12.596, 11.914, 0.65], [3.508, 4.369, 2.862], [8.133, 11.046, 4.057], [9.399, 0.552, 3.506], [12.367, 13.122, 10.701], [10.216, 2.553, 14.244], [4.223, 8.692, 3.996], [10.987, 7.402, 14.762], [9.805, 6.973, 4.243], [8.845, 1.175, 10.295], [5.034, 13.307, 8.39], [13.536, 8.654, 13.036], [10.316, 4.426, 2.888], [3.167, 0.206, 9.6], [11.261, 7.874, 6.642], [0.87, 9.969, 11.689], [11.091, 0.767, 12.134], [6.667, 14.169, 14.767], [14.337, 2.77, 6.608], [4.997, 9.222, 10.471], [8.808, 4.038, 6.783], [13.664, 0.169, 3.378], [0.366, 4.499, 1.022], [2.5, 1.377, 7.074], [2.433, 10.051, 14.131], [0.815, 13.176, 9.172], [7.329, 8.495, 7.166], [2.332, 7.291, 10.67], [4.745, 4.957, 14.063], [0.222, 6.231, 13.634], [13.19, 2.484, 10.944], [0.098, 5.405, 10.843], [12.068, 8.378, 2.445], [13.593, 0.116, 14.055], [2.881, 7.246, 13.518], [10.527, 5.139, 11.02], [4.869, 2.409, 5.863], [3.985, 12.608, 2.563]], "Te": [[13.753, 0.374, 8.969], [9.676, 13.961, 14.613], [12.569, 1.91, 1.012], [1.506, 7.62, 7.391], [1.425, 3.892, 8.19], [4.453, 11.568, 12.714], [13.614, 9.017, 5.149], [1.947, 10.327, 3.928], [9.901, 13.231, 9.232], [4.63, 1.724, 11.471], [5.766, 10.602, 5.614], [11.527, 12.854, 3.155], [2.706, 0.359, 2.245], [5.14, 9.858, 1.598], [13.049, 5.775, 2.73], [7.084, 6.412, 5.078], [3.615, 13.702, 14.845], [12.811, 5.182, 6.977], [1.77, 6.657, 2.255], [7.453, 10.549, 9.68], [12.095, 4.591, 13.424], [6.513, 7.308, 12.3], [4.029, 13.925, 5.863], [4.962, 7.301, 8.276], [0.418, 1.782, 12.606], [9.114, 6.507, 8.566], [10.681, 2.594, 8.47], [7.885, 2.974, 3.902], [12.905, 7.299, 10.42], [8.587, 14.301, 5.918], [6.593, 2.833, 8.119], [13.493, 11.188, 8.758], [8.166, 3.569, 11.971], [6.588, 13.92, 2.846], [3.691, 4.521, 10.851], [5.69, 5.702, 1.72], [8.901, 5.684, 0.698], [14.304, 9.606, 1.058], [0.122, 13.303, 0.836], [9.823, 10.364, 6.323], [2.735, 3.193, 14.868], [11.702, 1.803, 4.746], [7.08, 10.724, 13.972], [6.59, 14.314, 11.713], [3.235, 11.071, 8.8], [0.044, 13.65, 5.541], [0.581, 12.88, 11.962], [6.475, 2.043, 0.052], [0.527, 2.761, 3.97], [9.569, 9.963, 0.62], [4.034, 5.115, 5.59], [11.373, 10.806, 12.358]]}}, "structure_relaxed_by_dft": {"cubic_cell_side_angstrom": 15.206, "positions_angstrom": {"Sb": [[12.781, 12.404, 6.145], [8.552, 12.474, 12.167], [7.952, 9.069, 2.614], [10.305, 9.441, 10.287], [11.421, 14.893, 7.223], [9.355, 7.807, 12.487], [15.195, 6.371, 5.295], [5.554, 1.696, 2.695], [6.376, 5.504, 10.17], [1.014, 10.201, 6.659], [12.882, 12.112, 0.874], [3.768, 4.126, 2.753], [8.398, 11.462, 4.287], [9.58, 0.562, 3.643], [12.555, 13.477, 10.946], [10.14, 2.747, 14.477], [4.354, 8.871, 4.249], [11.089, 7.901, 15.16], [10.012, 7.157, 4.473], [8.975, 1.347, 10.473], [5.113, 13.371, 8.48], [13.748, 8.911, 13.217], [10.753, 4.669, 3.12], [3.232, 0.142, 9.597], [11.475, 7.742, 6.933], [0.829, 10.251, 11.893], [11.05, 0.844, 12.469], [6.72, 14.537, 14.708], [14.659, 2.66, 6.708], [4.854, 9.362, 10.429], [8.959, 4.064, 6.924], [13.939, 0.213, 3.495], [0.574, 4.736, 0.96], [2.678, 1.293, 7.04], [2.35, 10.199, 14.38], [0.684, 13.576, 9.354], [7.644, 8.663, 7.3], [2.482, 7.546, 10.906], [4.9, 5.149, 14.269], [0.189, 6.406, 13.78], [13.447, 3.01, 11.677], [15.205, 5.523, 10.99], [12.256, 8.644, 2.506], [13.441, 0.061, 14.49], [2.848, 7.406, 13.76], [10.574, 5.422, 11.328], [5.12, 2.318, 5.905], [4.388, 12.86, 2.594]], "Te": [[13.943, 0.471, 9.493], [9.714, 14.201, 14.304], [12.302, 1.795, 1.211], [1.935, 7.61, 7.105], [1.523, 3.67, 8.311], [4.4, 11.586, 12.928], [13.915, 8.913, 5.352], [2.188, 10.638, 4.072], [10.042, 13.664, 9.563], [4.405, 1.799, 11.495], [6.04, 10.754, 5.797], [11.703, 12.991, 3.309], [2.971, 0.251, 2.208], [5.295, 9.893, 1.735], [13.303, 6.02, 2.656], [7.365, 6.425, 5.232], [3.687, 13.781, 15.104], [13.285, 5.146, 7.127], [1.779, 6.97, 2.117], [7.693, 10.633, 9.765], [12.187, 4.641, 13.762], [6.556, 7.429, 12.288], [4.332, 14.07, 5.916], [5.177, 7.419, 8.29], [0.146, 1.778, 13.343], [9.27, 6.456, 8.698], [10.861, 2.707, 8.788], [8.116, 3.045, 3.893], [13.136, 7.52, 10.684], [8.811, 14.538, 6.106], [6.708, 2.851, 8.204], [13.625, 11.573, 9.021], [8.288, 3.784, 12.202], [7.144, 13.627, 2.633], [3.685, 4.764, 10.941], [5.79, 5.738, 1.657], [9.346, 5.854, 0.887], [14.569, 9.791, 1.282], [0.009, 13.7, 0.921], [10.22, 10.278, 6.559], [2.779, 3.398, 14.866], [11.875, 1.688, 4.979], [6.98, 10.921, 14.143], [6.545, 14.557, 11.818], [3.183, 11.265, 8.876], [0.003, 13.824, 5.549], [0.625, 13.129, 12.169], [6.454, 2.128, 15.206], [0.524, 2.608, 4.02], [9.556, 10.311, 0.621], [4.198, 4.961, 5.497], [11.405, 10.904, 12.473]]}}, "run_times": ["melt and quench on a learned NEP in LAMMPS, and an anneal on PET-MAD-S 1.6, 6 runs (100 atoms): 1,393 to 1,902 s each on 4 vCPUs (AMD EPYC).", "r²SCAN+rVV10 relaxation in VASP, 5 runs (100 atoms): 757 to 2,739 s each on 16 vCPUs (AMD EPYC).", "r²SCAN response to a field in VASP, 2 runs (100 atoms): 3,946 to 4,266 s each on 16 vCPUs (AMD EPYC).", "r²SCAN+rVV10 force constants in VASP, 2 runs (100 atoms): 602 to 1,017 s each on 16 vCPUs (AMD EPYC).", "r²SCAN+rVV10 elastic constants in VASP, 5 runs (100 atoms): 838 to 1,742 s each on 16 vCPUs (AMD EPYC, Intel Xeon).", "HSE06 levels in VASP, 3 runs (100 atoms): 186 to 257 s each on 16 vCPUs (AMD EPYC).", "r²SCAN optical spectrum in VASP, 3 runs (100 atoms): 931 to 998 s each on 16 vCPUs (AMD EPYC).", "r²SCAN response to a field in VASP, with no result: 12,854 s on 16 vCPUs (AMD EPYC)."]}